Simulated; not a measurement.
{"series": "A lone Cl atom going under conductors' faces", "what_changes": "the face", "about": "These values are gathered from the members' own records, and the series may have further members that aren't given here. A pair of members is compared in the methods that have both. The methods disagree on it if two put it in opposite orders, each by more than any stated margin, and it's otherwise too close to tell if one is within that margin. Signs are counted likewise. A percentage is null where the mean size is within the margin. Agreement between methods doesn't show that they're right.", "quantities": [{"quantity": "the deep state's energy over that on the face, in eV", "methods_and_checks": ["Plane-wave PAW DFT in VASP 6.6.1, with its usual datasets at 450 eV. rev-vdW-DF2 made the structures, from the proposals of the learned potential PET-MAD. RPBE, BEEF-vdW and r²SCAN+rVV10 are single points on those, with all lengths scaled to each one's own lattice. The face is an ideal one, in a small cell with no other defect, and energies are electronic unless they say otherwise. The shallow zone is the first 2 to 3 Å under the face, and the deep one the next as many. The values are for one atom going under, while any others stay on the face. Our check against measurements, mostly quoted ones, had only lone atoms in pure metals, with no halogen and only two on a lattice site. It added the interstitials' zero-point energies. For the deepest H's energy against the enthalpy of solution in the bulk, in 14 cases (H), rev-vdW-DF2 was off by a mean 0.11 eV (24% of their mean size), and by 21% in the changes between them, which met our mark. The first figure is 42% in RPBE, 52% in BEEF-vdW and 23% in r²SCAN+rVV10. For the face's state against the deepest, beside the enthalpy of segregation, in 15 cases (C, S, Si and H), rev-vdW-DF2 was off by a mean 0.29 eV (23% of their mean size), and by 56% in the changes between them, which missed our mark. The first figure is 25% in RPBE, 25% in BEEF-vdW and 30% in r²SCAN+rVV10. Those on a lattice site were off by 0.70 eV (50%) and 0.75 eV (79%), against measurements that we had marked beforehand as weak. For the barriers against measured ones, most of which are of diffusion in the bulk and were set beside the inner hop's, in 15 cases (C, H, N and O), rev-vdW-DF2 was off by a mean 0.24 eV (18% of their mean size), and by 34% in the changes between them, which missed our mark. The first figure is 17% in RPBE, 19% in BEEF-vdW and 19% in r²SCAN+rVV10."], "members": [{"member": "Al₃Sc(111)", "note": "The deep state has one of the film's atoms 1.3 Å off its site, so its energy includes that rearrangement.", "rev-vdW-DF2": 4.88, "RPBE": 5.12, "BEEF-vdW": 5.3, "r²SCAN+rVV10": 5.48}, {"member": "Al₃Ta(110)", "note": "The deep state isn't the lowest that was found. A structure with one of the film's atoms moved by over 1.5 Å lies 1.64 eV lower, in rev-vdW-DF2 on the structures' mesh, and such structures weren't sought for themselves. The top before the deep state is mainly a motion of other atoms than the one that goes in, so its prefactors are rough.", "rev-vdW-DF2": 6.71, "RPBE": 7.05, "BEEF-vdW": 7.16, "r²SCAN+rVV10": 7.47}, {"member": "Al₃Ti(110)", "note": "The deep state isn't the lowest that was found. A structure with one of the film's atoms moved by over 1.5 Å lies 2.02 eV lower, in rev-vdW-DF2 on the structures' mesh, and such structures weren't sought for themselves.", "rev-vdW-DF2": 5.36, "RPBE": 5.77, "BEEF-vdW": 5.89, "r²SCAN+rVV10": 5.97}, {"member": "C49-TiSi₂(021)", "note": "The shallow state isn't the lowest that was found. A structure with one of the film's atoms moved by over 1.5 Å lies 2.88 eV lower, in rev-vdW-DF2 on the structures' mesh, and such structures weren't sought for themselves. The deep state isn't the lowest that was found. A structure with one of the film's atoms moved by over 1.5 Å lies 3.63 eV lower, in rev-vdW-DF2 on the structures' mesh, and such structures weren't sought for themselves.", "rev-vdW-DF2": 7.51, "RPBE": 7.76, "BEEF-vdW": 8.0, "r²SCAN+rVV10": 8.22}, {"member": "C54-TiSi₂(111)", "note": "The deep state isn't the lowest that was found. A structure with one of the film's atoms moved by over 1.5 Å lies 1.74 eV lower, in rev-vdW-DF2 on the structures' mesh, and such structures weren't sought for themselves.", "rev-vdW-DF2": 4.81, "RPBE": 5.09, "BEEF-vdW": 5.24, "r²SCAN+rVV10": 5.18}, {"member": "C54-TiSi₂(131)", "note": "The deep state has one of the film's atoms 1.5 Å off its site, so its energy includes that rearrangement. The deep state isn't the lowest that was found. A structure with one of the film's atoms moved by over 1.5 Å lies 3.40 eV lower, in rev-vdW-DF2 on the structures' mesh, and such structures weren't sought for themselves. The top before the deep state is mainly a motion of other atoms than the one that goes in, so its prefactors are rough.", "rev-vdW-DF2": 6.37, "RPBE": 6.63, "BEEF-vdW": 6.85, "r²SCAN+rVV10": 6.75}, {"member": "CoSi(100)", "note": "The clean slab may be a magnet, as its test with spin gave no usable energy. The deep state isn't the lowest that was found. A structure with one of the film's atoms moved by over 1.5 Å lies 3.93 eV lower, in rev-vdW-DF2 on the structures' mesh, and such structures weren't sought for themselves. The top before the deep state isn't on PET-MAD's lowest route, which gave none in DFT, so it may be too high. The search hadn't ended after 134 DFT calculations.", "rev-vdW-DF2": 9.45, "RPBE": 9.64, "BEEF-vdW": 9.82, "r²SCAN+rVV10": 10.5}, {"member": "CoSi₂(110)", "note": "The shallow state isn't the lowest that was found. A structure with one of the film's atoms moved by over 1.5 Å lies 2.40 eV lower, in rev-vdW-DF2 on the structures' mesh, and such structures weren't sought for themselves. The deep state isn't the lowest that was found. A structure with one of the film's atoms moved by over 1.5 Å lies 1.12 eV lower, in rev-vdW-DF2 on the structures' mesh, and such structures weren't sought for themselves. The top before the shallow state may be too high, as another route couldn't be settled in DFT. Its proposed saddle didn't converge. The top before the deep state may be too high, as another route couldn't be settled in DFT. Its proposed saddle didn't converge.", "rev-vdW-DF2": 5.77, "RPBE": 5.9, "BEEF-vdW": 5.9, "r²SCAN+rVV10": 6.49}, {"member": "CoSi₂(111)", "note": "The shallow state isn't the lowest that was found. A structure with one of the film's atoms moved by over 1.5 Å lies 1.80 eV lower, in rev-vdW-DF2 on the structures' mesh, and such structures weren't sought for themselves. The deep state has a whole plane of the film shifted sideways by 0.4 Å, so its energy may depend on the slab's size. The top before the shallow state is mainly a motion of other atoms than the one that goes in, so its prefactors are rough.", "rev-vdW-DF2": 5.76, "RPBE": 6.05, "BEEF-vdW": 6.08, "r²SCAN+rVV10": 6.43}, {"member": "Cu(100)", "note": "The deep state isn't the lowest that was found. A structure with one of the film's atoms moved by over 1.5 Å lies 1.82 eV lower, in rev-vdW-DF2 on the structures' mesh, and such structures weren't sought for themselves. The top before the deep state may be too high, as another route couldn't be settled in DFT. Its proposed saddle didn't converge.", "rev-vdW-DF2": 5.63, "RPBE": 5.43, "BEEF-vdW": 5.32, "r²SCAN+rVV10": 6.3}, {"member": "Cu(111)", "note": "The deep state has a whole plane of the film shifted sideways by 0.4 Å, so its energy may depend on the slab's size. The deep state isn't the lowest that was found. A structure with one of the film's atoms moved by over 1.5 Å lies 0.81 eV lower, in rev-vdW-DF2 on the structures' mesh, and such structures weren't sought for themselves. The top before the deep state has a whole plane of the film shifted sideways by 0.3 Å, so its energy may depend on the slab's size.", "rev-vdW-DF2": 4.75, "RPBE": 4.66, "BEEF-vdW": 4.45, "r²SCAN+rVV10": 5.41}, {"member": "Ir(111)", "note": "The deep state has a whole plane of the film shifted sideways by 0.3 Å, so its energy may depend on the slab's size. The deep state isn't the lowest that was found. A structure with one of the film's atoms moved by over 1.5 Å lies 1.56 eV lower, in rev-vdW-DF2 on the structures' mesh, and such structures weren't sought for themselves.", "rev-vdW-DF2": 9.08, "RPBE": 8.76, "BEEF-vdW": 8.78, "r²SCAN+rVV10": 9.37}, {"member": "Ir(211)", "note": "The deep state isn't the lowest that was found. A structure with one of the film's atoms moved by over 1.5 Å lies 3.29 eV lower, in rev-vdW-DF2 on the structures' mesh, and such structures weren't sought for themselves. The top before the deep state isn't on PET-MAD's lowest route, which gave none in DFT, so it may be too high. The search hadn't ended after 170 DFT calculations.", "rev-vdW-DF2": 10.74, "RPBE": 10.71, "BEEF-vdW": 10.61, "r²SCAN+rVV10": 11.31}, {"member": "IrAl(110)", "note": "The deep state has a whole plane of the film shifted sideways by 0.3 Å, so its energy may depend on the slab's size.", "rev-vdW-DF2": 8.59, "RPBE": 8.67, "BEEF-vdW": 8.76, "r²SCAN+rVV10": 9.49}, {"member": "IrSi(011)", "note": "The shallow state has one of the film's atoms 1.4 Å off its site, so its energy includes that rearrangement. The shallow state isn't the lowest that was found. A structure with one of the film's atoms moved by over 1.5 Å lies 1.79 eV lower, in rev-vdW-DF2 on the structures' mesh, and such structures weren't sought for themselves. The deep state has a whole plane of the film shifted sideways by 0.4 Å, so its energy may depend on the slab's size. The deep state isn't the lowest that was found. A structure with one of the film's atoms moved by over 1.5 Å lies 0.84 eV lower, in rev-vdW-DF2 on the structures' mesh, and such structures weren't sought for themselves. The top before the shallow state has a whole plane of the film shifted sideways by 0.3 Å, so its energy may depend on the slab's size. The top before the shallow state has a minimum on its inner side that lies 0.09 eV under that side's state, so the barrier from there is that much higher. The top before the deep state has a whole plane of the film shifted sideways by 0.4 Å, so its energy may depend on the slab's size. The top before the deep state has a minimum on its outer side that lies 0.09 eV under that side's state, so the barrier from there is that much higher.", "rev-vdW-DF2": 5.93, "RPBE": 6.21, "BEEF-vdW": 6.33, "r²SCAN+rVV10": 6.39}, {"member": "Mo(100)", "note": "The deep state isn't the lowest that was found. A structure with one of the film's atoms moved by over 1.5 Å lies 2.79 eV lower, in rev-vdW-DF2 on the structures' mesh, and such structures weren't sought for themselves.", "rev-vdW-DF2": 8.45, "RPBE": 8.71, "BEEF-vdW": 8.73, "r²SCAN+rVV10": 9.11}, {"member": "Mo(111)", "rev-vdW-DF2": 8.13, "RPBE": 8.21, "BEEF-vdW": 8.34, "r²SCAN+rVV10": 8.64}, {"member": "Mo₃Si(110)", "rev-vdW-DF2": 8.17, "RPBE": 8.38, "BEEF-vdW": 8.45, "r²SCAN+rVV10": 8.73}, {"member": "NbSi₂(10-12)", "note": "The state on the face has one of the film's atoms 1.4 Å off its site, so its energy includes that rearrangement. The shallow state has one of the film's atoms 1.3 Å off its site, so its energy includes that rearrangement. The shallow state isn't the lowest that was found. A structure with one of the film's atoms moved by over 1.5 Å lies 3.15 eV lower, in rev-vdW-DF2 on the structures' mesh, and such structures weren't sought for themselves. The deep state isn't the lowest that was found. A structure with one of the film's atoms moved by over 1.5 Å lies 3.65 eV lower, in rev-vdW-DF2 on the structures' mesh, and such structures weren't sought for themselves. The top before the shallow state isn't on PET-MAD's lowest route, which gave none in DFT, so it may be too high. DFT found no saddle between the proposed route's minima. The top before the shallow state is mainly a motion of other atoms than the one that goes in, so its prefactors are rough. The top before the deep state is mainly a motion of other atoms than the one that goes in, so its prefactors are rough.", "rev-vdW-DF2": 7.33, "RPBE": 7.45, "BEEF-vdW": 7.63, "r²SCAN+rVV10": 7.83}, {"member": "NiAl(100)", "note": "The clean slab may be a magnet, as its test with spin gave no usable energy. The deep state has one of the film's atoms 1.4 Å off its site, so its energy includes that rearrangement. The deep state isn't the lowest that was found. A structure with one of the film's atoms moved by over 1.5 Å lies 1.89 eV lower, in rev-vdW-DF2 on the structures' mesh, and such structures weren't sought for themselves.", "rev-vdW-DF2": 7.15, "RPBE": 7.38, "BEEF-vdW": 7.54, "r²SCAN+rVV10": 8.17}, {"member": "NiAl(110)", "rev-vdW-DF2": 6.57, "RPBE": 6.62, "BEEF-vdW": 6.76, "r²SCAN+rVV10": 7.41}, {"member": "NiSi(010)", "note": "The deep state has one of the film's atoms 1.5 Å off its site, so its energy includes that rearrangement. The deep state isn't the lowest that was found. A structure with one of the film's atoms moved by over 1.5 Å lies 2.78 eV lower, in rev-vdW-DF2 on the structures' mesh, and such structures weren't sought for themselves.", "rev-vdW-DF2": 6.7, "RPBE": 6.87, "BEEF-vdW": 6.87, "r²SCAN+rVV10": 7.27}, {"member": "NiSi(111)", "note": "The deep state has a whole plane of the film shifted sideways by 0.4 Å, so its energy may depend on the slab's size. The deep state isn't the lowest that was found. A structure with one of the film's atoms moved by over 1.5 Å lies 2.94 eV lower, in rev-vdW-DF2 on the structures' mesh, and such structures weren't sought for themselves. The top before the deep state has a whole plane of the film shifted sideways by 0.4 Å, so its energy may depend on the slab's size. The top before the deep state is mainly a motion of other atoms than the one that goes in, so its prefactors are rough.", "rev-vdW-DF2": 6.86, "RPBE": 6.93, "BEEF-vdW": 6.95, "r²SCAN+rVV10": 7.4}, {"member": "NiSi₂(111)", "note": "The shallow state has one of the film's atoms 1.3 Å off its site, so its energy includes that rearrangement. The shallow state isn't the lowest that was found. A structure with one of the film's atoms moved by over 1.5 Å lies 1.48 eV lower, in rev-vdW-DF2 on the structures' mesh, and such structures weren't sought for themselves. The deep state has a whole plane of the film shifted sideways by 0.3 Å, so its energy may depend on the slab's size. The top before the shallow state may be too high, as another route couldn't be settled in DFT. Its highest saddle lay under one of the two states. The top before the shallow state is mainly a motion of other atoms than the one that goes in, so its prefactors are rough. The top before the deep state has a whole plane of the film shifted sideways by 0.4 Å, so its energy may depend on the slab's size.", "rev-vdW-DF2": 6.39, "RPBE": 6.65, "BEEF-vdW": 6.64, "r²SCAN+rVV10": 7.56}, {"member": "Pt(111)", "note": "The deep state has one of the film's atoms 1.4 Å off its site, so its energy includes that rearrangement.", "rev-vdW-DF2": 4.98, "RPBE": 4.47, "BEEF-vdW": 4.63, "r²SCAN+rVV10": 4.83}, {"member": "PtSi(011)", "note": "The deep state isn't the lowest that was found. A structure with one of the film's atoms moved by over 1.5 Å lies 0.72 eV lower, in rev-vdW-DF2 on the structures' mesh, and such structures weren't sought for themselves. The top before the deep state is mainly a motion of other atoms than the one that goes in, so its prefactors are rough.", "rev-vdW-DF2": 6.57, "RPBE": 6.68, "BEEF-vdW": 6.62, "r²SCAN+rVV10": 7.14}, {"member": "Rh(110)", "note": "The deep state isn't the lowest that was found. A structure with one of the film's atoms moved by over 1.5 Å lies 2.26 eV lower, in rev-vdW-DF2 on the structures' mesh, and such structures weren't sought for themselves. The top before the deep state isn't on PET-MAD's lowest route, which gave none in DFT, so it may be too high. The search hadn't ended after 125 DFT calculations.", "rev-vdW-DF2": 7.62, "RPBE": 7.41, "BEEF-vdW": 7.33, "r²SCAN+rVV10": 7.84}, {"member": "Rh(111)", "note": "The deep state isn't the lowest that was found. A structure with one of the film's atoms moved by over 1.5 Å lies 1.12 eV lower, in rev-vdW-DF2 on the structures' mesh, and such structures weren't sought for themselves.", "rev-vdW-DF2": 7.45, "RPBE": 7.19, "BEEF-vdW": 7.16, "r²SCAN+rVV10": 7.76}, {"member": "Rh(211)", "note": "The deep state isn't the lowest that was found. A structure with one of the film's atoms moved by over 1.5 Å lies 2.25 eV lower, in rev-vdW-DF2 on the structures' mesh, and such structures weren't sought for themselves.", "rev-vdW-DF2": 7.69, "RPBE": 7.54, "BEEF-vdW": 7.43, "r²SCAN+rVV10": 7.99}, {"member": "RhAl(110)", "rev-vdW-DF2": 8.06, "RPBE": 8.16, "BEEF-vdW": 8.2, "r²SCAN+rVV10": 8.97}, {"member": "Ru(0001)", "note": "The deep state isn't the lowest that was found. A structure with one of the film's atoms moved by over 1.5 Å lies 1.27 eV lower, in rev-vdW-DF2 on the structures' mesh, and such structures weren't sought for themselves. The top before the deep state is mainly a motion of other atoms than the one that goes in, so its prefactors are rough.", "rev-vdW-DF2": 9.01, "RPBE": 8.84, "BEEF-vdW": 8.82, "r²SCAN+rVV10": 9.37}, {"member": "Ru(10-10)", "note": "The deep state isn't the lowest that was found. A structure with one of the film's atoms moved by over 1.5 Å lies 2.12 eV lower, in rev-vdW-DF2 on the structures' mesh, and such structures weren't sought for themselves. The top before the deep state is mainly a motion of other atoms than the one that goes in, so its prefactors are rough.", "rev-vdW-DF2": 8.83, "RPBE": 8.78, "BEEF-vdW": 8.73, "r²SCAN+rVV10": 9.22}, {"member": "Ru(10-11)", "note": "The deep state isn't the lowest that was found. A structure with one of the film's atoms moved by over 1.5 Å lies 1.82 eV lower, in rev-vdW-DF2 on the structures' mesh, and such structures weren't sought for themselves.", "rev-vdW-DF2": 8.83, "RPBE": 8.72, "BEEF-vdW": 8.69, "r²SCAN+rVV10": 9.16}, {"member": "Ru(10-15)", "note": "The deep state isn't the lowest that was found. A structure with one of the film's atoms moved by over 1.5 Å lies 2.24 eV lower, in rev-vdW-DF2 on the structures' mesh, and such structures weren't sought for themselves.", "rev-vdW-DF2": 8.89, "RPBE": 8.87, "BEEF-vdW": 8.82, "r²SCAN+rVV10": 9.26}, {"member": "RuAl(100)", "note": "The shallow state has one of the film's atoms 1.5 Å off its site, so its energy includes that rearrangement. The top before the shallow state may be too high, as another route couldn't be settled in DFT. Its proposed saddle didn't converge.", "rev-vdW-DF2": 7.34, "RPBE": 7.65, "BEEF-vdW": 7.76, "r²SCAN+rVV10": 7.63}, {"member": "RuAl(110)", "note": "The deep state isn't the lowest that was found. A structure with one of the film's atoms moved by over 1.5 Å lies 0.78 eV lower, in rev-vdW-DF2 on the structures' mesh, and such structures weren't sought for themselves.", "rev-vdW-DF2": 6.08, "RPBE": 6.28, "BEEF-vdW": 6.38, "r²SCAN+rVV10": 6.55}, {"member": "ScSi(010)", "note": "The deep state isn't the lowest that was found. A structure with one of the film's atoms moved by over 1.5 Å lies 1.34 eV lower, in rev-vdW-DF2 on the structures' mesh, and such structures weren't sought for themselves.", "rev-vdW-DF2": 4.17, "RPBE": 4.51, "BEEF-vdW": 4.56, "r²SCAN+rVV10": 4.48}, {"member": "Ta(110)", "note": "The shallow state has one of the film's atoms 1.3 Å off its site, so its energy includes that rearrangement.", "rev-vdW-DF2": 5.07, "RPBE": 5.24, "BEEF-vdW": 5.4, "r²SCAN+rVV10": 5.21}, {"member": "TaSi₂(10-12)", "note": "The state on the face has one of the film's atoms 1.4 Å off its site, so its energy includes that rearrangement. The shallow state has one of the film's atoms 1.5 Å off its site, so its energy includes that rearrangement. The shallow state isn't the lowest that was found. A structure with one of the film's atoms moved by over 1.5 Å lies 2.41 eV lower, in rev-vdW-DF2 on the structures' mesh, and such structures weren't sought for themselves. The deep state isn't the lowest that was found. A structure with one of the film's atoms moved by over 1.5 Å lies 3.90 eV lower, in rev-vdW-DF2 on the structures' mesh, and such structures weren't sought for themselves. The top before the deep state is mainly a motion of other atoms than the one that goes in, so its prefactors are rough.", "rev-vdW-DF2": 8.07, "RPBE": 8.19, "BEEF-vdW": 8.41, "r²SCAN+rVV10": 8.61}, {"member": "Ti(0001)", "note": "The clean slab is 0.02 eV lower with spin in rev-vdW-DF2, with a moment of 5.1 μB. Every method's energy includes that gain, and the structure wasn't relaxed with it. The top before the deep state has a whole plane of the film shifted sideways by 0.4 Å, so its energy may depend on the slab's size.", "rev-vdW-DF2": 2.63, "RPBE": 2.99, "BEEF-vdW": 3.01, "r²SCAN+rVV10": 2.86}, {"member": "TiN(100)", "rev-vdW-DF2": 11.87, "RPBE": 11.56, "BEEF-vdW": 11.71, "r²SCAN+rVV10": 12.46}, {"member": "Ti₅Si₃(0001)", "note": "The shallow state may be a magnet, as its test with spin gave no usable energy.", "rev-vdW-DF2": 1.79, "RPBE": 2.26, "BEEF-vdW": 2.16, "r²SCAN+rVV10": 2.04}, {"member": "W(100)", "rev-vdW-DF2": 10.44, "RPBE": 10.73, "BEEF-vdW": 10.89, "r²SCAN+rVV10": 11.29}, {"member": "hexagonal MoSi₂(10-11)", "note": "The shallow state isn't the lowest that was found. A structure with one of the film's atoms moved by over 1.5 Å lies 4.02 eV lower, in rev-vdW-DF2 on the structures' mesh, and such structures weren't sought for themselves. The deep state isn't the lowest that was found. A structure with one of the film's atoms moved by over 1.5 Å lies 3.80 eV lower, in rev-vdW-DF2 on the structures' mesh, and such structures weren't sought for themselves. The top before the shallow state isn't on PET-MAD's lowest route, which gave none in DFT, so it may be too high. Its highest saddle lay under one of the two states. The top before the shallow state may be too high, as another route couldn't be settled in DFT. Its highest saddle lay under one of the two states.", "rev-vdW-DF2": 8.79, "RPBE": 9.05, "BEEF-vdW": 9.28, "r²SCAN+rVV10": 9.72}, {"member": "tetragonal MoSi₂(110)", "note": "The deep state isn't the lowest that was found. A structure with one of the film's atoms moved by over 1.5 Å lies 4.39 eV lower, in rev-vdW-DF2 on the structures' mesh, and such structures weren't sought for themselves. The top before the deep state isn't on PET-MAD's lowest route, which gave none in DFT, so it may be too high. The search hadn't ended after 170 DFT calculations.", "rev-vdW-DF2": 9.13, "RPBE": 9.51, "BEEF-vdW": 9.76, "r²SCAN+rVV10": 10.11}, {"member": "tetragonal MoSi₂(112)", "note": "The shallow state has one of the film's atoms 1.4 Å off its site, so its energy includes that rearrangement. The shallow state isn't the lowest that was found. A structure with one of the film's atoms moved by over 1.5 Å lies 3.57 eV lower, in rev-vdW-DF2 on the structures' mesh, and such structures weren't sought for themselves. The deep state isn't the lowest that was found. A structure with one of the film's atoms moved by over 1.5 Å lies 3.76 eV lower, in rev-vdW-DF2 on the structures' mesh, and such structures weren't sought for themselves. The top before the shallow state may be too high, as another route couldn't be settled in DFT. The search hadn't ended after 170 DFT calculations. The top before the shallow state is mainly a motion of other atoms than the one that goes in, so its prefactors are rough.", "rev-vdW-DF2": 8.9, "RPBE": 9.41, "BEEF-vdW": 9.51, "r²SCAN+rVV10": 9.83}, {"member": "tetragonal WSi₂(112)", "note": "The deep state isn't the lowest that was found. A structure with one of the film's atoms moved by over 1.5 Å lies 0.97 eV lower, in rev-vdW-DF2 on the structures' mesh, and such structures weren't sought for themselves. The top before the deep state is mainly a motion of other atoms than the one that goes in, so its prefactors are rough.", "rev-vdW-DF2": 9.4, "RPBE": 9.92, "BEEF-vdW": 10.07, "r²SCAN+rVV10": 10.44}, {"member": "γ-TiAl(110)", "note": "The shallow state isn't the lowest that was found. A structure with one of the film's atoms moved by over 1.5 Å lies 0.27 eV lower, in rev-vdW-DF2 on the structures' mesh, and such structures weren't sought for themselves. The deep state isn't the lowest that was found. A structure with one of the film's atoms moved by over 1.5 Å lies 0.48 eV lower, in rev-vdW-DF2 on the structures' mesh, and such structures weren't sought for themselves. The top before the deep state has a minimum on its outer side that lies 0.06 eV under that side's state, so the barrier from there is that much higher.", "rev-vdW-DF2": 4.15, "RPBE": 4.56, "BEEF-vdW": 4.65, "r²SCAN+rVV10": 4.59}, {"member": "δ-Ni₂Si(100)", "note": "The clean slab may be a magnet, as its test with spin gave no usable energy. The deep state has a whole plane of the film shifted sideways by 0.4 Å, so its energy may depend on the slab's size. The deep state isn't the lowest that was found. A structure with one of the film's atoms moved by over 1.5 Å lies 2.62 eV lower, in rev-vdW-DF2 on the structures' mesh, and such structures weren't sought for themselves. The top before the deep state has a whole plane of the film shifted sideways by 0.4 Å, so its energy may depend on the slab's size.", "rev-vdW-DF2": 7.38, "RPBE": 7.36, "BEEF-vdW": 7.52, "r²SCAN+rVV10": 8.22}, {"member": "ε-TaN(10-11)", "note": "The deep state isn't the lowest that was found. A structure with one of the film's atoms moved by over 1.5 Å lies 0.53 eV lower, in rev-vdW-DF2 on the structures' mesh, and such structures weren't sought for themselves.", "rev-vdW-DF2": 9.65, "RPBE": 9.83, "BEEF-vdW": 9.84, "r²SCAN+rVV10": 10.18}, {"member": "θ-CuAl₂(001)", "note": "The deep state isn't the lowest that was found. A structure with one of the film's atoms moved by over 1.5 Å lies 0.04 eV lower, in rev-vdW-DF2 on the structures' mesh, and such structures weren't sought for themselves.", "rev-vdW-DF2": 3.69, "RPBE": 4.02, "BEEF-vdW": 3.97, "r²SCAN+rVV10": 4.3}], "agreement": {"margin": 0.05, "all methods": {"on_each_member's_sign": {"agree": 51, "disagree": 0}, "on_each_pair's_order": {"agree": 1182, "disagree": 63, "too_close_to_tell": 30}}, "RPBE against rev-vdW-DF2": {"on_each_member's_sign": {"agree": 51, "disagree": 0}, "on_each_pair's_order": {"agree": 1217, "disagree": 22, "too_close_to_tell": 36}, "mean_difference": 0.134, "mean_absolute_difference_as_percent_of_the_mean_size": 3.2, "mean_absolute_difference_in_changes_between_members_as_percent_of_their_mean_size": 11.0}, "BEEF-vdW against rev-vdW-DF2": {"on_each_member's_sign": {"agree": 51, "disagree": 0}, "on_each_pair's_order": {"agree": 1207, "disagree": 32, "too_close_to_tell": 36}, "mean_difference": 0.199, "mean_absolute_difference_as_percent_of_the_mean_size": 4.4, "mean_absolute_difference_in_changes_between_members_as_percent_of_their_mean_size": 13.7}, "r²SCAN+rVV10 against rev-vdW-DF2": {"on_each_member's_sign": {"agree": 51, "disagree": 0}, "on_each_pair's_order": {"agree": 1208, "disagree": 39, "too_close_to_tell": 28}, "mean_difference": 0.576, "mean_absolute_difference_as_percent_of_the_mean_size": 8.2, "mean_absolute_difference_in_changes_between_members_as_percent_of_their_mean_size": 13.2}}}, {"quantity": "the barrier from the face to the deep state, in eV", "methods_and_checks": ["Plane-wave PAW DFT in VASP 6.6.1, with its usual datasets at 450 eV. rev-vdW-DF2 made the structures, from the proposals of the learned potential PET-MAD. RPBE, BEEF-vdW and r²SCAN+rVV10 are single points on those, with all lengths scaled to each one's own lattice. The face is an ideal one, in a small cell with no other defect, and energies are electronic unless they say otherwise. The shallow zone is the first 2 to 3 Å under the face, and the deep one the next as many. The values are for one atom going under, while any others stay on the face. Our check against measurements, mostly quoted ones, had only lone atoms in pure metals, with no halogen and only two on a lattice site. It added the interstitials' zero-point energies. For the deepest H's energy against the enthalpy of solution in the bulk, in 14 cases (H), rev-vdW-DF2 was off by a mean 0.11 eV (24% of their mean size), and by 21% in the changes between them, which met our mark. The first figure is 42% in RPBE, 52% in BEEF-vdW and 23% in r²SCAN+rVV10. For the face's state against the deepest, beside the enthalpy of segregation, in 15 cases (C, S, Si and H), rev-vdW-DF2 was off by a mean 0.29 eV (23% of their mean size), and by 56% in the changes between them, which missed our mark. The first figure is 25% in RPBE, 25% in BEEF-vdW and 30% in r²SCAN+rVV10. Those on a lattice site were off by 0.70 eV (50%) and 0.75 eV (79%), against measurements that we had marked beforehand as weak. For the barriers against measured ones, most of which are of diffusion in the bulk and were set beside the inner hop's, in 15 cases (C, H, N and O), rev-vdW-DF2 was off by a mean 0.24 eV (18% of their mean size), and by 34% in the changes between them, which missed our mark. The first figure is 17% in RPBE, 19% in BEEF-vdW and 19% in r²SCAN+rVV10."], "members": [{"member": "Al₃Sc(111)", "note": "The deep state has one of the film's atoms 1.3 Å off its site, so its energy includes that rearrangement.", "rev-vdW-DF2": 5.01, "RPBE": 5.22, "BEEF-vdW": 5.42, "r²SCAN+rVV10": 5.62}, {"member": "Al₃Ta(110)", "note": "The deep state isn't the lowest that was found. A structure with one of the film's atoms moved by over 1.5 Å lies 1.64 eV lower, in rev-vdW-DF2 on the structures' mesh, and such structures weren't sought for themselves. The top before the deep state is mainly a motion of other atoms than the one that goes in, so its prefactors are rough.", "rev-vdW-DF2": 6.81, "RPBE": 7.16, "BEEF-vdW": 7.28, "r²SCAN+rVV10": 7.62}, {"member": "Al₃Ti(110)", "note": "The deep state isn't the lowest that was found. A structure with one of the film's atoms moved by over 1.5 Å lies 2.02 eV lower, in rev-vdW-DF2 on the structures' mesh, and such structures weren't sought for themselves.", "rev-vdW-DF2": 5.38, "RPBE": 5.8, "BEEF-vdW": 5.91, "r²SCAN+rVV10": 6.02}, {"member": "C54-TiSi₂(111)", "note": "The deep state isn't the lowest that was found. A structure with one of the film's atoms moved by over 1.5 Å lies 1.74 eV lower, in rev-vdW-DF2 on the structures' mesh, and such structures weren't sought for themselves.", "rev-vdW-DF2": 4.88, "RPBE": 5.15, "BEEF-vdW": 5.29, "r²SCAN+rVV10": 5.28}, {"member": "C54-TiSi₂(131)", "note": "The deep state has one of the film's atoms 1.5 Å off its site, so its energy includes that rearrangement. The deep state isn't the lowest that was found. A structure with one of the film's atoms moved by over 1.5 Å lies 3.40 eV lower, in rev-vdW-DF2 on the structures' mesh, and such structures weren't sought for themselves. The top before the deep state is mainly a motion of other atoms than the one that goes in, so its prefactors are rough.", "rev-vdW-DF2": 6.42, "RPBE": 6.69, "BEEF-vdW": 6.9, "r²SCAN+rVV10": 6.85}, {"member": "CoSi(100)", "note": "The clean slab may be a magnet, as its test with spin gave no usable energy. The deep state isn't the lowest that was found. A structure with one of the film's atoms moved by over 1.5 Å lies 3.93 eV lower, in rev-vdW-DF2 on the structures' mesh, and such structures weren't sought for themselves. The top before the deep state isn't on PET-MAD's lowest route, which gave none in DFT, so it may be too high. The search hadn't ended after 134 DFT calculations.", "rev-vdW-DF2": 9.52, "RPBE": 9.72, "BEEF-vdW": 9.91, "r²SCAN+rVV10": 10.62}, {"member": "Cu(100)", "note": "The deep state isn't the lowest that was found. A structure with one of the film's atoms moved by over 1.5 Å lies 1.82 eV lower, in rev-vdW-DF2 on the structures' mesh, and such structures weren't sought for themselves. The top before the deep state may be too high, as another route couldn't be settled in DFT. Its proposed saddle didn't converge.", "rev-vdW-DF2": 5.72, "RPBE": 5.51, "BEEF-vdW": 5.4, "r²SCAN+rVV10": 6.4}, {"member": "Cu(111)", "note": "The deep state has a whole plane of the film shifted sideways by 0.4 Å, so its energy may depend on the slab's size. The deep state isn't the lowest that was found. A structure with one of the film's atoms moved by over 1.5 Å lies 0.81 eV lower, in rev-vdW-DF2 on the structures' mesh, and such structures weren't sought for themselves. The top before the deep state has a whole plane of the film shifted sideways by 0.3 Å, so its energy may depend on the slab's size.", "rev-vdW-DF2": 4.77, "RPBE": 4.68, "BEEF-vdW": 4.47, "r²SCAN+rVV10": 5.42}, {"member": "Ir(211)", "note": "The deep state isn't the lowest that was found. A structure with one of the film's atoms moved by over 1.5 Å lies 3.29 eV lower, in rev-vdW-DF2 on the structures' mesh, and such structures weren't sought for themselves. The top before the deep state isn't on PET-MAD's lowest route, which gave none in DFT, so it may be too high. The search hadn't ended after 170 DFT calculations.", "rev-vdW-DF2": 10.8, "RPBE": 10.76, "BEEF-vdW": 10.66, "r²SCAN+rVV10": 11.36}, {"member": "Mo(111)", "rev-vdW-DF2": 8.52, "RPBE": 8.59, "BEEF-vdW": 8.69, "r²SCAN+rVV10": 9.04}, {"member": "NiAl(110)", "rev-vdW-DF2": 6.66, "RPBE": 6.71, "BEEF-vdW": 6.8, "r²SCAN+rVV10": 7.55}, {"member": "NiSi(111)", "note": "The deep state has a whole plane of the film shifted sideways by 0.4 Å, so its energy may depend on the slab's size. The deep state isn't the lowest that was found. A structure with one of the film's atoms moved by over 1.5 Å lies 2.94 eV lower, in rev-vdW-DF2 on the structures' mesh, and such structures weren't sought for themselves. The top before the deep state has a whole plane of the film shifted sideways by 0.4 Å, so its energy may depend on the slab's size. The top before the deep state is mainly a motion of other atoms than the one that goes in, so its prefactors are rough.", "rev-vdW-DF2": 6.88, "RPBE": 6.95, "BEEF-vdW": 6.95, "r²SCAN+rVV10": 7.42}, {"member": "PtSi(011)", "note": "The deep state isn't the lowest that was found. A structure with one of the film's atoms moved by over 1.5 Å lies 0.72 eV lower, in rev-vdW-DF2 on the structures' mesh, and such structures weren't sought for themselves. The top before the deep state is mainly a motion of other atoms than the one that goes in, so its prefactors are rough.", "rev-vdW-DF2": 6.79, "RPBE": 6.81, "BEEF-vdW": 6.81, "r²SCAN+rVV10": 7.29}, {"member": "Rh(110)", "note": "The deep state isn't the lowest that was found. A structure with one of the film's atoms moved by over 1.5 Å lies 2.26 eV lower, in rev-vdW-DF2 on the structures' mesh, and such structures weren't sought for themselves. The top before the deep state isn't on PET-MAD's lowest route, which gave none in DFT, so it may be too high. The search hadn't ended after 125 DFT calculations.", "rev-vdW-DF2": 7.88, "RPBE": 7.64, "BEEF-vdW": 7.55, "r²SCAN+rVV10": 8.11}, {"member": "Rh(111)", "note": "The deep state isn't the lowest that was found. A structure with one of the film's atoms moved by over 1.5 Å lies 1.12 eV lower, in rev-vdW-DF2 on the structures' mesh, and such structures weren't sought for themselves.", "rev-vdW-DF2": 7.59, "RPBE": 7.32, "BEEF-vdW": 7.27, "r²SCAN+rVV10": 7.91}, {"member": "RhAl(110)", "rev-vdW-DF2": 8.09, "RPBE": 8.18, "BEEF-vdW": 8.21, "r²SCAN+rVV10": 9.0}, {"member": "Ru(0001)", "note": "The deep state isn't the lowest that was found. A structure with one of the film's atoms moved by over 1.5 Å lies 1.27 eV lower, in rev-vdW-DF2 on the structures' mesh, and such structures weren't sought for themselves. The top before the deep state is mainly a motion of other atoms than the one that goes in, so its prefactors are rough.", "rev-vdW-DF2": 9.11, "RPBE": 8.95, "BEEF-vdW": 8.9, "r²SCAN+rVV10": 9.5}, {"member": "Ru(10-10)", "note": "The deep state isn't the lowest that was found. A structure with one of the film's atoms moved by over 1.5 Å lies 2.12 eV lower, in rev-vdW-DF2 on the structures' mesh, and such structures weren't sought for themselves. The top before the deep state is mainly a motion of other atoms than the one that goes in, so its prefactors are rough.", "rev-vdW-DF2": 8.86, "RPBE": 8.81, "BEEF-vdW": 8.75, "r²SCAN+rVV10": 9.26}, {"member": "RuAl(110)", "note": "The deep state isn't the lowest that was found. A structure with one of the film's atoms moved by over 1.5 Å lies 0.78 eV lower, in rev-vdW-DF2 on the structures' mesh, and such structures weren't sought for themselves.", "rev-vdW-DF2": 6.39, "RPBE": 6.77, "BEEF-vdW": 6.88, "r²SCAN+rVV10": 7.24}, {"member": "ScSi(010)", "note": "The deep state isn't the lowest that was found. A structure with one of the film's atoms moved by over 1.5 Å lies 1.34 eV lower, in rev-vdW-DF2 on the structures' mesh, and such structures weren't sought for themselves.", "rev-vdW-DF2": 5.72, "RPBE": 5.83, "BEEF-vdW": 5.9, "r²SCAN+rVV10": 6.15}, {"member": "tetragonal MoSi₂(110)", "note": "The deep state isn't the lowest that was found. A structure with one of the film's atoms moved by over 1.5 Å lies 4.39 eV lower, in rev-vdW-DF2 on the structures' mesh, and such structures weren't sought for themselves. The top before the deep state isn't on PET-MAD's lowest route, which gave none in DFT, so it may be too high. The search hadn't ended after 170 DFT calculations.", "rev-vdW-DF2": 9.46, "RPBE": 9.79, "BEEF-vdW": 9.95, "r²SCAN+rVV10": 10.31}, {"member": "tetragonal WSi₂(112)", "note": "The deep state isn't the lowest that was found. A structure with one of the film's atoms moved by over 1.5 Å lies 0.97 eV lower, in rev-vdW-DF2 on the structures' mesh, and such structures weren't sought for themselves. The top before the deep state is mainly a motion of other atoms than the one that goes in, so its prefactors are rough.", "rev-vdW-DF2": 9.56, "RPBE": 10.08, "BEEF-vdW": 10.26, "r²SCAN+rVV10": 10.76}, {"member": "δ-Ni₂Si(100)", "note": "The clean slab may be a magnet, as its test with spin gave no usable energy. The deep state has a whole plane of the film shifted sideways by 0.4 Å, so its energy may depend on the slab's size. The deep state isn't the lowest that was found. A structure with one of the film's atoms moved by over 1.5 Å lies 2.62 eV lower, in rev-vdW-DF2 on the structures' mesh, and such structures weren't sought for themselves. The top before the deep state has a whole plane of the film shifted sideways by 0.4 Å, so its energy may depend on the slab's size.", "rev-vdW-DF2": 7.39, "RPBE": 7.37, "BEEF-vdW": 7.52, "r²SCAN+rVV10": 8.22}], "agreement": {"margin": 0.05, "all methods": {"on_each_member's_sign": {"agree": 23, "disagree": 0}, "on_each_pair's_order": {"agree": 232, "disagree": 13, "too_close_to_tell": 8}}, "RPBE against rev-vdW-DF2": {"on_each_member's_sign": {"agree": 23, "disagree": 0}, "on_each_pair's_order": {"agree": 241, "disagree": 4, "too_close_to_tell": 8}, "mean_difference": 0.0991, "mean_absolute_difference_as_percent_of_the_mean_size": 2.6, "mean_absolute_difference_in_changes_between_members_as_percent_of_their_mean_size": 13.0}, "BEEF-vdW against rev-vdW-DF2": {"on_each_member's_sign": {"agree": 23, "disagree": 0}, "on_each_pair's_order": {"agree": 235, "disagree": 7, "too_close_to_tell": 11}, "mean_difference": 0.151, "mean_absolute_difference_as_percent_of_the_mean_size": 4.1, "mean_absolute_difference_in_changes_between_members_as_percent_of_their_mean_size": 18.7}, "r²SCAN+rVV10 against rev-vdW-DF2": {"on_each_member's_sign": {"agree": 23, "disagree": 0}, "on_each_pair's_order": {"agree": 241, "disagree": 6, "too_close_to_tell": 6}, "mean_difference": 0.641, "mean_absolute_difference_as_percent_of_the_mean_size": 8.8, "mean_absolute_difference_in_changes_between_members_as_percent_of_their_mean_size": 14.6}}}, {"quantity": "the shallow state's energy over that on the face, in eV", "methods_and_checks": ["Plane-wave PAW DFT in VASP 6.6.1, with its usual datasets at 450 eV. rev-vdW-DF2 made the structures, from the proposals of the learned potential PET-MAD. RPBE, BEEF-vdW and r²SCAN+rVV10 are single points on those, with all lengths scaled to each one's own lattice. The face is an ideal one, in a small cell with no other defect, and energies are electronic unless they say otherwise. The shallow zone is the first 2 to 3 Å under the face, and the deep one the next as many. The values are for one atom going under, while any others stay on the face. Our check against measurements, mostly quoted ones, had only lone atoms in pure metals, with no halogen and only two on a lattice site. It added the interstitials' zero-point energies. For the deepest H's energy against the enthalpy of solution in the bulk, in 14 cases (H), rev-vdW-DF2 was off by a mean 0.11 eV (24% of their mean size), and by 21% in the changes between them, which met our mark. The first figure is 42% in RPBE, 52% in BEEF-vdW and 23% in r²SCAN+rVV10. For the face's state against the deepest, beside the enthalpy of segregation, in 15 cases (C, S, Si and H), rev-vdW-DF2 was off by a mean 0.29 eV (23% of their mean size), and by 56% in the changes between them, which missed our mark. The first figure is 25% in RPBE, 25% in BEEF-vdW and 30% in r²SCAN+rVV10. Those on a lattice site were off by 0.70 eV (50%) and 0.75 eV (79%), against measurements that we had marked beforehand as weak. For the barriers against measured ones, most of which are of diffusion in the bulk and were set beside the inner hop's, in 15 cases (C, H, N and O), rev-vdW-DF2 was off by a mean 0.24 eV (18% of their mean size), and by 34% in the changes between them, which missed our mark. The first figure is 17% in RPBE, 19% in BEEF-vdW and 19% in r²SCAN+rVV10."], "members": [{"member": "C49-TiSi₂(021)", "note": "The shallow state isn't the lowest that was found. A structure with one of the film's atoms moved by over 1.5 Å lies 2.88 eV lower, in rev-vdW-DF2 on the structures' mesh, and such structures weren't sought for themselves. The deep state isn't the lowest that was found. A structure with one of the film's atoms moved by over 1.5 Å lies 3.63 eV lower, in rev-vdW-DF2 on the structures' mesh, and such structures weren't sought for themselves.", "rev-vdW-DF2": 6.52, "RPBE": 6.66, "BEEF-vdW": 6.86, "r²SCAN+rVV10": 7.03}, {"member": "CoSi₂(110)", "note": "The shallow state isn't the lowest that was found. A structure with one of the film's atoms moved by over 1.5 Å lies 2.40 eV lower, in rev-vdW-DF2 on the structures' mesh, and such structures weren't sought for themselves. The deep state isn't the lowest that was found. A structure with one of the film's atoms moved by over 1.5 Å lies 1.12 eV lower, in rev-vdW-DF2 on the structures' mesh, and such structures weren't sought for themselves. The top before the shallow state may be too high, as another route couldn't be settled in DFT. Its proposed saddle didn't converge. The top before the deep state may be too high, as another route couldn't be settled in DFT. Its proposed saddle didn't converge.", "rev-vdW-DF2": 6.25, "RPBE": 6.45, "BEEF-vdW": 6.47, "r²SCAN+rVV10": 7.09}, {"member": "CoSi₂(111)", "note": "The shallow state isn't the lowest that was found. A structure with one of the film's atoms moved by over 1.5 Å lies 1.80 eV lower, in rev-vdW-DF2 on the structures' mesh, and such structures weren't sought for themselves. The deep state has a whole plane of the film shifted sideways by 0.4 Å, so its energy may depend on the slab's size. The top before the shallow state is mainly a motion of other atoms than the one that goes in, so its prefactors are rough.", "rev-vdW-DF2": 6.06, "RPBE": 6.44, "BEEF-vdW": 6.41, "r²SCAN+rVV10": 6.8}, {"member": "IrSi(011)", "note": "The shallow state has one of the film's atoms 1.4 Å off its site, so its energy includes that rearrangement. The shallow state isn't the lowest that was found. A structure with one of the film's atoms moved by over 1.5 Å lies 1.79 eV lower, in rev-vdW-DF2 on the structures' mesh, and such structures weren't sought for themselves. The deep state has a whole plane of the film shifted sideways by 0.4 Å, so its energy may depend on the slab's size. The deep state isn't the lowest that was found. A structure with one of the film's atoms moved by over 1.5 Å lies 0.84 eV lower, in rev-vdW-DF2 on the structures' mesh, and such structures weren't sought for themselves. The top before the shallow state has a whole plane of the film shifted sideways by 0.3 Å, so its energy may depend on the slab's size. The top before the shallow state has a minimum on its inner side that lies 0.09 eV under that side's state, so the barrier from there is that much higher. The top before the deep state has a whole plane of the film shifted sideways by 0.4 Å, so its energy may depend on the slab's size. The top before the deep state has a minimum on its outer side that lies 0.09 eV under that side's state, so the barrier from there is that much higher.", "rev-vdW-DF2": 6.35, "RPBE": 6.73, "BEEF-vdW": 6.76, "r²SCAN+rVV10": 6.98}, {"member": "NbSi₂(10-12)", "note": "The state on the face has one of the film's atoms 1.4 Å off its site, so its energy includes that rearrangement. The shallow state has one of the film's atoms 1.3 Å off its site, so its energy includes that rearrangement. The shallow state isn't the lowest that was found. A structure with one of the film's atoms moved by over 1.5 Å lies 3.15 eV lower, in rev-vdW-DF2 on the structures' mesh, and such structures weren't sought for themselves. The deep state isn't the lowest that was found. A structure with one of the film's atoms moved by over 1.5 Å lies 3.65 eV lower, in rev-vdW-DF2 on the structures' mesh, and such structures weren't sought for themselves. The top before the shallow state isn't on PET-MAD's lowest route, which gave none in DFT, so it may be too high. DFT found no saddle between the proposed route's minima. The top before the shallow state is mainly a motion of other atoms than the one that goes in, so its prefactors are rough. The top before the deep state is mainly a motion of other atoms than the one that goes in, so its prefactors are rough.", "rev-vdW-DF2": 6.52, "RPBE": 6.66, "BEEF-vdW": 6.84, "r²SCAN+rVV10": 6.99}, {"member": "NiSi₂(111)", "note": "The shallow state has one of the film's atoms 1.3 Å off its site, so its energy includes that rearrangement. The shallow state isn't the lowest that was found. A structure with one of the film's atoms moved by over 1.5 Å lies 1.48 eV lower, in rev-vdW-DF2 on the structures' mesh, and such structures weren't sought for themselves. The deep state has a whole plane of the film shifted sideways by 0.3 Å, so its energy may depend on the slab's size. The top before the shallow state may be too high, as another route couldn't be settled in DFT. Its highest saddle lay under one of the two states. The top before the shallow state is mainly a motion of other atoms than the one that goes in, so its prefactors are rough. The top before the deep state has a whole plane of the film shifted sideways by 0.4 Å, so its energy may depend on the slab's size.", "rev-vdW-DF2": 5.68, "RPBE": 5.95, "BEEF-vdW": 5.93, "r²SCAN+rVV10": 6.65}, {"member": "RuAl(100)", "note": "The shallow state has one of the film's atoms 1.5 Å off its site, so its energy includes that rearrangement. The top before the shallow state may be too high, as another route couldn't be settled in DFT. Its proposed saddle didn't converge.", "rev-vdW-DF2": 6.74, "RPBE": 7.1, "BEEF-vdW": 7.1, "r²SCAN+rVV10": 7.3}, {"member": "Ta(110)", "note": "The shallow state has one of the film's atoms 1.3 Å off its site, so its energy includes that rearrangement.", "rev-vdW-DF2": 4.91, "RPBE": 5.03, "BEEF-vdW": 5.16, "r²SCAN+rVV10": 4.98}, {"member": "TaSi₂(10-12)", "note": "The state on the face has one of the film's atoms 1.4 Å off its site, so its energy includes that rearrangement. The shallow state has one of the film's atoms 1.5 Å off its site, so its energy includes that rearrangement. The shallow state isn't the lowest that was found. A structure with one of the film's atoms moved by over 1.5 Å lies 2.41 eV lower, in rev-vdW-DF2 on the structures' mesh, and such structures weren't sought for themselves. The deep state isn't the lowest that was found. A structure with one of the film's atoms moved by over 1.5 Å lies 3.90 eV lower, in rev-vdW-DF2 on the structures' mesh, and such structures weren't sought for themselves. The top before the deep state is mainly a motion of other atoms than the one that goes in, so its prefactors are rough.", "rev-vdW-DF2": 6.66, "RPBE": 6.69, "BEEF-vdW": 6.98, "r²SCAN+rVV10": 7.05}, {"member": "Ti(0001)", "note": "The clean slab is 0.02 eV lower with spin in rev-vdW-DF2, with a moment of 5.1 μB. Every method's energy includes that gain, and the structure wasn't relaxed with it. The top before the deep state has a whole plane of the film shifted sideways by 0.4 Å, so its energy may depend on the slab's size.", "rev-vdW-DF2": 3.08, "RPBE": 3.43, "BEEF-vdW": 3.39, "r²SCAN+rVV10": 3.2}, {"member": "Ti₅Si₃(0001)", "note": "The shallow state may be a magnet, as its test with spin gave no usable energy.", "rev-vdW-DF2": 2.05, "RPBE": 2.5, "BEEF-vdW": 2.43, "r²SCAN+rVV10": 2.31}, {"member": "hexagonal MoSi₂(10-11)", "note": "The shallow state isn't the lowest that was found. A structure with one of the film's atoms moved by over 1.5 Å lies 4.02 eV lower, in rev-vdW-DF2 on the structures' mesh, and such structures weren't sought for themselves. The deep state isn't the lowest that was found. A structure with one of the film's atoms moved by over 1.5 Å lies 3.80 eV lower, in rev-vdW-DF2 on the structures' mesh, and such structures weren't sought for themselves. The top before the shallow state isn't on PET-MAD's lowest route, which gave none in DFT, so it may be too high. Its highest saddle lay under one of the two states. The top before the shallow state may be too high, as another route couldn't be settled in DFT. Its highest saddle lay under one of the two states.", "rev-vdW-DF2": 7.38, "RPBE": 7.65, "BEEF-vdW": 7.83, "r²SCAN+rVV10": 8.1}, {"member": "tetragonal MoSi₂(112)", "note": "The shallow state has one of the film's atoms 1.4 Å off its site, so its energy includes that rearrangement. The shallow state isn't the lowest that was found. A structure with one of the film's atoms moved by over 1.5 Å lies 3.57 eV lower, in rev-vdW-DF2 on the structures' mesh, and such structures weren't sought for themselves. The deep state isn't the lowest that was found. A structure with one of the film's atoms moved by over 1.5 Å lies 3.76 eV lower, in rev-vdW-DF2 on the structures' mesh, and such structures weren't sought for themselves. The top before the shallow state may be too high, as another route couldn't be settled in DFT. The search hadn't ended after 170 DFT calculations. The top before the shallow state is mainly a motion of other atoms than the one that goes in, so its prefactors are rough.", "rev-vdW-DF2": 8.12, "RPBE": 8.64, "BEEF-vdW": 8.66, "r²SCAN+rVV10": 8.9}, {"member": "γ-TiAl(110)", "note": "The shallow state isn't the lowest that was found. A structure with one of the film's atoms moved by over 1.5 Å lies 0.27 eV lower, in rev-vdW-DF2 on the structures' mesh, and such structures weren't sought for themselves. The deep state isn't the lowest that was found. A structure with one of the film's atoms moved by over 1.5 Å lies 0.48 eV lower, in rev-vdW-DF2 on the structures' mesh, and such structures weren't sought for themselves. The top before the deep state has a minimum on its outer side that lies 0.06 eV under that side's state, so the barrier from there is that much higher.", "rev-vdW-DF2": 3.72, "RPBE": 4.13, "BEEF-vdW": 4.22, "r²SCAN+rVV10": 4.15}], "agreement": {"margin": 0.05, "all methods": {"on_each_member's_sign": {"agree": 14, "disagree": 0}, "on_each_pair's_order": {"agree": 80, "disagree": 5, "too_close_to_tell": 6}}, "RPBE against rev-vdW-DF2": {"on_each_member's_sign": {"agree": 14, "disagree": 0}, "on_each_pair's_order": {"agree": 84, "disagree": 2, "too_close_to_tell": 5}, "mean_difference": 0.287, "mean_absolute_difference_as_percent_of_the_mean_size": 5.0, "mean_absolute_difference_in_changes_between_members_as_percent_of_their_mean_size": 9.0}, "BEEF-vdW against rev-vdW-DF2": {"on_each_member's_sign": {"agree": 14, "disagree": 0}, "on_each_pair's_order": {"agree": 90, "disagree": 0, "too_close_to_tell": 1}, "mean_difference": 0.357, "mean_absolute_difference_as_percent_of_the_mean_size": 6.2, "mean_absolute_difference_in_changes_between_members_as_percent_of_their_mean_size": 5.7}, "r²SCAN+rVV10 against rev-vdW-DF2": {"on_each_member's_sign": {"agree": 14, "disagree": 0}, "on_each_pair's_order": {"agree": 83, "disagree": 3, "too_close_to_tell": 5}, "mean_difference": 0.535, "mean_absolute_difference_as_percent_of_the_mean_size": 9.4, "mean_absolute_difference_in_changes_between_members_as_percent_of_their_mean_size": 16.8}}}, {"quantity": "the barrier from the face to the shallow state, in eV", "methods_and_checks": ["Plane-wave PAW DFT in VASP 6.6.1, with its usual datasets at 450 eV. rev-vdW-DF2 made the structures, from the proposals of the learned potential PET-MAD. RPBE, BEEF-vdW and r²SCAN+rVV10 are single points on those, with all lengths scaled to each one's own lattice. The face is an ideal one, in a small cell with no other defect, and energies are electronic unless they say otherwise. The shallow zone is the first 2 to 3 Å under the face, and the deep one the next as many. The values are for one atom going under, while any others stay on the face. Our check against measurements, mostly quoted ones, had only lone atoms in pure metals, with no halogen and only two on a lattice site. It added the interstitials' zero-point energies. For the deepest H's energy against the enthalpy of solution in the bulk, in 14 cases (H), rev-vdW-DF2 was off by a mean 0.11 eV (24% of their mean size), and by 21% in the changes between them, which met our mark. The first figure is 42% in RPBE, 52% in BEEF-vdW and 23% in r²SCAN+rVV10. For the face's state against the deepest, beside the enthalpy of segregation, in 15 cases (C, S, Si and H), rev-vdW-DF2 was off by a mean 0.29 eV (23% of their mean size), and by 56% in the changes between them, which missed our mark. The first figure is 25% in RPBE, 25% in BEEF-vdW and 30% in r²SCAN+rVV10. Those on a lattice site were off by 0.70 eV (50%) and 0.75 eV (79%), against measurements that we had marked beforehand as weak. For the barriers against measured ones, most of which are of diffusion in the bulk and were set beside the inner hop's, in 15 cases (C, H, N and O), rev-vdW-DF2 was off by a mean 0.24 eV (18% of their mean size), and by 34% in the changes between them, which missed our mark. The first figure is 17% in RPBE, 19% in BEEF-vdW and 19% in r²SCAN+rVV10."], "members": [{"member": "C49-TiSi₂(021)", "note": "The shallow state isn't the lowest that was found. A structure with one of the film's atoms moved by over 1.5 Å lies 2.88 eV lower, in rev-vdW-DF2 on the structures' mesh, and such structures weren't sought for themselves. The deep state isn't the lowest that was found. A structure with one of the film's atoms moved by over 1.5 Å lies 3.63 eV lower, in rev-vdW-DF2 on the structures' mesh, and such structures weren't sought for themselves.", "rev-vdW-DF2": 6.52, "RPBE": 6.66, "BEEF-vdW": 6.89, "r²SCAN+rVV10": 7.03}, {"member": "CoSi₂(110)", "note": "The shallow state isn't the lowest that was found. A structure with one of the film's atoms moved by over 1.5 Å lies 2.40 eV lower, in rev-vdW-DF2 on the structures' mesh, and such structures weren't sought for themselves. The deep state isn't the lowest that was found. A structure with one of the film's atoms moved by over 1.5 Å lies 1.12 eV lower, in rev-vdW-DF2 on the structures' mesh, and such structures weren't sought for themselves. The top before the shallow state may be too high, as another route couldn't be settled in DFT. Its proposed saddle didn't converge. The top before the deep state may be too high, as another route couldn't be settled in DFT. Its proposed saddle didn't converge.", "rev-vdW-DF2": 6.27, "RPBE": 6.45, "BEEF-vdW": 6.47, "r²SCAN+rVV10": 7.09}, {"member": "CoSi₂(111)", "note": "The shallow state isn't the lowest that was found. A structure with one of the film's atoms moved by over 1.5 Å lies 1.80 eV lower, in rev-vdW-DF2 on the structures' mesh, and such structures weren't sought for themselves. The deep state has a whole plane of the film shifted sideways by 0.4 Å, so its energy may depend on the slab's size. The top before the shallow state is mainly a motion of other atoms than the one that goes in, so its prefactors are rough.", "rev-vdW-DF2": 6.07, "RPBE": 6.44, "BEEF-vdW": 6.42, "r²SCAN+rVV10": 6.8}, {"member": "IrSi(011)", "note": "The shallow state has one of the film's atoms 1.4 Å off its site, so its energy includes that rearrangement. The shallow state isn't the lowest that was found. A structure with one of the film's atoms moved by over 1.5 Å lies 1.79 eV lower, in rev-vdW-DF2 on the structures' mesh, and such structures weren't sought for themselves. The deep state has a whole plane of the film shifted sideways by 0.4 Å, so its energy may depend on the slab's size. The deep state isn't the lowest that was found. A structure with one of the film's atoms moved by over 1.5 Å lies 0.84 eV lower, in rev-vdW-DF2 on the structures' mesh, and such structures weren't sought for themselves. The top before the shallow state has a whole plane of the film shifted sideways by 0.3 Å, so its energy may depend on the slab's size. The top before the shallow state has a minimum on its inner side that lies 0.09 eV under that side's state, so the barrier from there is that much higher. The top before the deep state has a whole plane of the film shifted sideways by 0.4 Å, so its energy may depend on the slab's size. The top before the deep state has a minimum on its outer side that lies 0.09 eV under that side's state, so the barrier from there is that much higher.", "rev-vdW-DF2": 6.76, "RPBE": 7.11, "BEEF-vdW": 7.16, "r²SCAN+rVV10": 7.45}, {"member": "NbSi₂(10-12)", "note": "The state on the face has one of the film's atoms 1.4 Å off its site, so its energy includes that rearrangement. The shallow state has one of the film's atoms 1.3 Å off its site, so its energy includes that rearrangement. The shallow state isn't the lowest that was found. A structure with one of the film's atoms moved by over 1.5 Å lies 3.15 eV lower, in rev-vdW-DF2 on the structures' mesh, and such structures weren't sought for themselves. The deep state isn't the lowest that was found. A structure with one of the film's atoms moved by over 1.5 Å lies 3.65 eV lower, in rev-vdW-DF2 on the structures' mesh, and such structures weren't sought for themselves. The top before the shallow state isn't on PET-MAD's lowest route, which gave none in DFT, so it may be too high. DFT found no saddle between the proposed route's minima. The top before the shallow state is mainly a motion of other atoms than the one that goes in, so its prefactors are rough. The top before the deep state is mainly a motion of other atoms than the one that goes in, so its prefactors are rough.", "rev-vdW-DF2": 6.69, "RPBE": 6.78, "BEEF-vdW": 6.96, "r²SCAN+rVV10": 7.16}, {"member": "NiSi₂(111)", "note": "The shallow state has one of the film's atoms 1.3 Å off its site, so its energy includes that rearrangement. The shallow state isn't the lowest that was found. A structure with one of the film's atoms moved by over 1.5 Å lies 1.48 eV lower, in rev-vdW-DF2 on the structures' mesh, and such structures weren't sought for themselves. The deep state has a whole plane of the film shifted sideways by 0.3 Å, so its energy may depend on the slab's size. The top before the shallow state may be too high, as another route couldn't be settled in DFT. Its highest saddle lay under one of the two states. The top before the shallow state is mainly a motion of other atoms than the one that goes in, so its prefactors are rough. The top before the deep state has a whole plane of the film shifted sideways by 0.4 Å, so its energy may depend on the slab's size.", "rev-vdW-DF2": 5.69, "RPBE": 5.97, "BEEF-vdW": 5.94, "r²SCAN+rVV10": 6.69}, {"member": "RuAl(100)", "note": "The shallow state has one of the film's atoms 1.5 Å off its site, so its energy includes that rearrangement. The top before the shallow state may be too high, as another route couldn't be settled in DFT. Its proposed saddle didn't converge.", "rev-vdW-DF2": 7.59, "RPBE": 7.75, "BEEF-vdW": 7.8, "r²SCAN+rVV10": 8.41}, {"member": "TaSi₂(10-12)", "note": "The state on the face has one of the film's atoms 1.4 Å off its site, so its energy includes that rearrangement. The shallow state has one of the film's atoms 1.5 Å off its site, so its energy includes that rearrangement. The shallow state isn't the lowest that was found. A structure with one of the film's atoms moved by over 1.5 Å lies 2.41 eV lower, in rev-vdW-DF2 on the structures' mesh, and such structures weren't sought for themselves. The deep state isn't the lowest that was found. A structure with one of the film's atoms moved by over 1.5 Å lies 3.90 eV lower, in rev-vdW-DF2 on the structures' mesh, and such structures weren't sought for themselves. The top before the deep state is mainly a motion of other atoms than the one that goes in, so its prefactors are rough.", "rev-vdW-DF2": 6.8, "RPBE": 6.85, "BEEF-vdW": 7.07, "r²SCAN+rVV10": 7.3}, {"member": "Ti(0001)", "note": "The clean slab is 0.02 eV lower with spin in rev-vdW-DF2, with a moment of 5.1 μB. Every method's energy includes that gain, and the structure wasn't relaxed with it. The top before the deep state has a whole plane of the film shifted sideways by 0.4 Å, so its energy may depend on the slab's size.", "rev-vdW-DF2": 3.21, "RPBE": 3.53, "BEEF-vdW": 3.48, "r²SCAN+rVV10": 3.38}, {"member": "Ti₅Si₃(0001)", "note": "The shallow state may be a magnet, as its test with spin gave no usable energy.", "rev-vdW-DF2": 3.89, "RPBE": 3.99, "BEEF-vdW": 4.09, "r²SCAN+rVV10": 4.24}, {"member": "hexagonal MoSi₂(10-11)", "note": "The shallow state isn't the lowest that was found. A structure with one of the film's atoms moved by over 1.5 Å lies 4.02 eV lower, in rev-vdW-DF2 on the structures' mesh, and such structures weren't sought for themselves. The deep state isn't the lowest that was found. A structure with one of the film's atoms moved by over 1.5 Å lies 3.80 eV lower, in rev-vdW-DF2 on the structures' mesh, and such structures weren't sought for themselves. The top before the shallow state isn't on PET-MAD's lowest route, which gave none in DFT, so it may be too high. Its highest saddle lay under one of the two states. The top before the shallow state may be too high, as another route couldn't be settled in DFT. Its highest saddle lay under one of the two states.", "rev-vdW-DF2": 7.59, "RPBE": 7.84, "BEEF-vdW": 8.07, "r²SCAN+rVV10": 8.28}, {"member": "tetragonal MoSi₂(112)", "note": "The shallow state has one of the film's atoms 1.4 Å off its site, so its energy includes that rearrangement. The shallow state isn't the lowest that was found. A structure with one of the film's atoms moved by over 1.5 Å lies 3.57 eV lower, in rev-vdW-DF2 on the structures' mesh, and such structures weren't sought for themselves. The deep state isn't the lowest that was found. A structure with one of the film's atoms moved by over 1.5 Å lies 3.76 eV lower, in rev-vdW-DF2 on the structures' mesh, and such structures weren't sought for themselves. The top before the shallow state may be too high, as another route couldn't be settled in DFT. The search hadn't ended after 170 DFT calculations. The top before the shallow state is mainly a motion of other atoms than the one that goes in, so its prefactors are rough.", "rev-vdW-DF2": 8.2, "RPBE": 8.72, "BEEF-vdW": 8.76, "r²SCAN+rVV10": 9.05}, {"member": "γ-TiAl(110)", "note": "The shallow state isn't the lowest that was found. A structure with one of the film's atoms moved by over 1.5 Å lies 0.27 eV lower, in rev-vdW-DF2 on the structures' mesh, and such structures weren't sought for themselves. The deep state isn't the lowest that was found. A structure with one of the film's atoms moved by over 1.5 Å lies 0.48 eV lower, in rev-vdW-DF2 on the structures' mesh, and such structures weren't sought for themselves. The top before the deep state has a minimum on its outer side that lies 0.06 eV under that side's state, so the barrier from there is that much higher.", "rev-vdW-DF2": 3.92, "RPBE": 4.3, "BEEF-vdW": 4.35, "r²SCAN+rVV10": 4.33}], "agreement": {"margin": 0.05, "all methods": {"on_each_member's_sign": {"agree": 13, "disagree": 0}, "on_each_pair's_order": {"agree": 73, "disagree": 2, "too_close_to_tell": 3}}, "RPBE against rev-vdW-DF2": {"on_each_member's_sign": {"agree": 13, "disagree": 0}, "on_each_pair's_order": {"agree": 74, "disagree": 0, "too_close_to_tell": 4}, "mean_difference": 0.245, "mean_absolute_difference_as_percent_of_the_mean_size": 4.0, "mean_absolute_difference_in_changes_between_members_as_percent_of_their_mean_size": 9.4}, "BEEF-vdW against rev-vdW-DF2": {"on_each_member's_sign": {"agree": 13, "disagree": 0}, "on_each_pair's_order": {"agree": 74, "disagree": 0, "too_close_to_tell": 4}, "mean_difference": 0.328, "mean_absolute_difference_as_percent_of_the_mean_size": 5.4, "mean_absolute_difference_in_changes_between_members_as_percent_of_their_mean_size": 7.6}, "r²SCAN+rVV10 against rev-vdW-DF2": {"on_each_member's_sign": {"agree": 13, "disagree": 0}, "on_each_pair's_order": {"agree": 74, "disagree": 1, "too_close_to_tell": 3}, "mean_difference": 0.616, "mean_absolute_difference_as_percent_of_the_mean_size": 10.1, "mean_absolute_difference_in_changes_between_members_as_percent_of_their_mean_size": 15.8}}}, {"quantity": "the barrier from the shallow state to the deep state, in eV", "methods_and_checks": ["Plane-wave PAW DFT in VASP 6.6.1, with its usual datasets at 450 eV. rev-vdW-DF2 made the structures, from the proposals of the learned potential PET-MAD. RPBE, BEEF-vdW and r²SCAN+rVV10 are single points on those, with all lengths scaled to each one's own lattice. The face is an ideal one, in a small cell with no other defect, and energies are electronic unless they say otherwise. The shallow zone is the first 2 to 3 Å under the face, and the deep one the next as many. The values are for one atom going under, while any others stay on the face. Our check against measurements, mostly quoted ones, had only lone atoms in pure metals, with no halogen and only two on a lattice site. It added the interstitials' zero-point energies. For the deepest H's energy against the enthalpy of solution in the bulk, in 14 cases (H), rev-vdW-DF2 was off by a mean 0.11 eV (24% of their mean size), and by 21% in the changes between them, which met our mark. The first figure is 42% in RPBE, 52% in BEEF-vdW and 23% in r²SCAN+rVV10. For the face's state against the deepest, beside the enthalpy of segregation, in 15 cases (C, S, Si and H), rev-vdW-DF2 was off by a mean 0.29 eV (23% of their mean size), and by 56% in the changes between them, which missed our mark. The first figure is 25% in RPBE, 25% in BEEF-vdW and 30% in r²SCAN+rVV10. Those on a lattice site were off by 0.70 eV (50%) and 0.75 eV (79%), against measurements that we had marked beforehand as weak. For the barriers against measured ones, most of which are of diffusion in the bulk and were set beside the inner hop's, in 15 cases (C, H, N and O), rev-vdW-DF2 was off by a mean 0.24 eV (18% of their mean size), and by 34% in the changes between them, which missed our mark. The first figure is 17% in RPBE, 19% in BEEF-vdW and 19% in r²SCAN+rVV10."], "members": [{"member": "NiSi₂(111)", "note": "The shallow state has one of the film's atoms 1.3 Å off its site, so its energy includes that rearrangement. The shallow state isn't the lowest that was found. A structure with one of the film's atoms moved by over 1.5 Å lies 1.48 eV lower, in rev-vdW-DF2 on the structures' mesh, and such structures weren't sought for themselves. The deep state has a whole plane of the film shifted sideways by 0.3 Å, so its energy may depend on the slab's size. The top before the shallow state may be too high, as another route couldn't be settled in DFT. Its highest saddle lay under one of the two states. The top before the shallow state is mainly a motion of other atoms than the one that goes in, so its prefactors are rough. The top before the deep state has a whole plane of the film shifted sideways by 0.4 Å, so its energy may depend on the slab's size.", "rev-vdW-DF2": 1.02, "RPBE": 1.01, "BEEF-vdW": 1.0, "r²SCAN+rVV10": 1.29}, {"member": "RuAl(100)", "note": "The shallow state has one of the film's atoms 1.5 Å off its site, so its energy includes that rearrangement. The top before the shallow state may be too high, as another route couldn't be settled in DFT. Its proposed saddle didn't converge.", "rev-vdW-DF2": 1.31, "RPBE": 1.26, "BEEF-vdW": 1.35, "r²SCAN+rVV10": 1.41}, {"member": "Ti₅Si₃(0001)", "note": "The shallow state may be a magnet, as its test with spin gave no usable energy.", "rev-vdW-DF2": 2.99, "RPBE": 2.81, "BEEF-vdW": 2.93, "r²SCAN+rVV10": 3.21}, {"member": "γ-TiAl(110)", "note": "The shallow state isn't the lowest that was found. A structure with one of the film's atoms moved by over 1.5 Å lies 0.27 eV lower, in rev-vdW-DF2 on the structures' mesh, and such structures weren't sought for themselves. The deep state isn't the lowest that was found. A structure with one of the film's atoms moved by over 1.5 Å lies 0.48 eV lower, in rev-vdW-DF2 on the structures' mesh, and such structures weren't sought for themselves. The top before the deep state has a minimum on its outer side that lies 0.06 eV under that side's state, so the barrier from there is that much higher.", "rev-vdW-DF2": 1.97, "RPBE": 1.88, "BEEF-vdW": 1.9, "r²SCAN+rVV10": 2.0}], "agreement": {"margin": 0.05, "all methods": {"on_each_member's_sign": {"agree": 4, "disagree": 0}, "on_each_pair's_order": {"agree": 6, "disagree": 0}}, "RPBE against rev-vdW-DF2": {"on_each_member's_sign": {"agree": 4, "disagree": 0}, "on_each_pair's_order": {"agree": 6, "disagree": 0}, "mean_difference": -0.0825, "mean_absolute_difference_as_percent_of_the_mean_size": 4.5, "mean_absolute_difference_in_changes_between_members_as_percent_of_their_mean_size": 8.4}, "BEEF-vdW against rev-vdW-DF2": {"on_each_member's_sign": {"agree": 4, "disagree": 0}, "on_each_pair's_order": {"agree": 6, "disagree": 0}, "mean_difference": -0.0275, "mean_absolute_difference_as_percent_of_the_mean_size": 2.6, "mean_absolute_difference_in_changes_between_members_as_percent_of_their_mean_size": 5.6}, "r²SCAN+rVV10 against rev-vdW-DF2": {"on_each_member's_sign": {"agree": 4, "disagree": 0}, "on_each_pair's_order": {"agree": 6, "disagree": 0}, "mean_difference": 0.155, "mean_absolute_difference_as_percent_of_the_mean_size": 8.5, "mean_absolute_difference_in_changes_between_members_as_percent_of_their_mean_size": 12.8}}}]}